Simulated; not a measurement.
{"material": "RhSn₂ on diamond(001)", "family": "contacts to diamond", "design": {"semiconductor": "diamond", "face": "(001)", "contact": "RhSn2", "termination": null}, "name": "RhSn₂ on diamond(001)", "semiconductor": "diamond", "semiconductor_face": "(001)", "contact": "RhSn2", "contact_structure": "relaxed from COD 1523795", "contact_space_group": "I4/mcm", "spin": "none, so any magnetic order is left out", "terminating_element": null, "segregated_element": null, "method": "Periodic cells of alternating semiconductor and contact, each with two interfaces and its own orientation of the contact, which takes the strain. The learned potential PET-MAD chose each cell's endings and arrangement. Our DFT code then relaxed all but the semiconductor's middle in r²SCAN (PAW, 480 eV). A barrier joins r²SCAN's Fermi level to the bulk's HSE06 band edges through the electrostatic potential in that middle, with spin–orbit coupling in the valence edge. It and the interface energy are means of the cell's two interfaces. The interface energy is against the bulk semiconductor and the strained contact, whose strain energy is the learned potential's, at the chemical potentials given, and against the pure element for any added atoms. A relaxation has settled once its forces are under 0.12 eV/Å and the next step promises under 0.03 eV, or once they are under 0.35 eV/Å and two steps have gained under 0.03 eV.", "check_against_measurements": {"summary": "This method failed its comparison with measurements on such contacts. Against published hole barriers of 38 contacts on bare or terminated diamond, it was 0.62 eV off (root mean square), and 0.31 eV too high on average. The difference between two contacts or terminations was 0.66 eV off, which ties with the 0.67 eV of predicting none. Compounds and interface energies are unchecked. That comparison came before terminated faces were made to keep their order, and a rerun of most of those cases was no better. The calculated gap is 5.30 eV, against a measured 5.47 (as quoted by Baumann and Nemanich, Journal of Applied Physics 83, 2072, 1998). So these values are this method's, and aren't known to be a real contact's.", "properties": {}}, "notes": ["every interface is clean and at 0 K; the search lets the outer 3 to 4 Å of each crystal mix, which for a reactive metal can take up most or all of the contact, as that may be only 11 Å thick", "the search is short and can miss the lowest arrangement, and the barriers have no image lowering or band bending", "the k-mesh is shifted to leave out the zone's centre, so states at a band's very edge aren't sampled; a negative barrier means that the Fermi level lies in the band, and its size is rough", "VASP supplied the band edges' small steps from the k-mesh to the true extrema, and the spin–orbit shift"], "caution": "Some of these results are doubtful; see the notes after them.", "electron_barrier_eV": 4.53, "hole_barrier_eV": 0.76, "hse06_band_gap_eV": 5.3, "interface_energy_J_per_m2": 4.35, "values_are": "means over the cells", "cells_without_a_result": 0, "barrier_standard_error_eV": 0.07, "barrier_standard_error_is": "from the 0.14 eV by which such a contact's cells usually scatter", "chemical_potentials_against_the_elements_eV": {"C": 0.0, "Rh": -0.66, "Sn": -0.33}, "cells": [{"contact_face": "(101)", "contact_strains_percent": [-1.7, -6.8], "area_angstrom2": 50.7, "formula": "C160Rh14Sn24", "electron_barrier_eV": 4.68, "hole_barrier_eV": 0.61, "interface_energy_J_per_m2": 3.9, "k_mesh": [6, 4, 1], "largest_force_eV_per_angstrom": 0.134, "relaxation_settled": true, "thickest_mixed_layer_angstrom": 0.0, "contact_atoms": 38, "contact_atoms_over_3.6_angstrom_from_the_semiconductors": 24, "structure_from_the_learned_potential": {"lattice_angstrom": [[-5.035, 0.0, 0.0], [-2.518, -10.071, 0.0], [1.917, 3.235, 33.196]], "species": ["Sn", "Sn", "Rh", "Sn", "Sn", "Rh", "Rh", "Rh", "Sn", "Rh", "Sn", "Sn", "Sn", "C", "C", "C", "C", "C", "C", "C", "C", "C", "C", "C", "C", "C", "C", "C", "C", "C", "C", "C", "C", "C", "C", "C", "C", "C", "C", "C", "C", "C", "C", "C", "C", "C", "C", "C", "C", "C", "C", "C", "C", "C", "C", "C", "C", "C", "C", "C", "C", "C", "C", "C", "C", "C", "C", "C", "C", "C", "C", "C", "C", "C", "C", "C", "C", "C", "C", "C", "C", "C", "C", "C", "C", "C", "C", "C", "C", "C", "C", "C", "C", "C", "C", "C", "C", "C", "C", "C", "C", "C", "C", "C", "C", "C", "C", "C", "C", "C", "C", "C", "C", "C", "C", "C", "C", "C", "C", "C", "C", "C", "C", "C", "C", "C", "C", "C", "C", "C", "C", "C", "C", "C", "C", "C", "C", "C", "C", "C", "C", "C", "C", "C", "C", "C", "C", "C", "C", "C", "C", "C", "C", "C", "C", "C", "C", "C", "C", "C", "C", "C", "C", "C", "C", "C", "C", "C", "C", "C", "C", "C", "C", "Sn", "Sn", "Sn", "Rh", "Sn", "Rh", "Rh", "Rh", "Sn", "Sn", "Rh", "Sn", "Sn", "Sn", "Sn", "Rh", "Rh", "Sn", "Sn", "Sn", "Sn", "Rh", "Rh", "Sn", "Sn"], "cartesian_positions_angstrom": [[-5.407, -8.835, -13.02], [-1.425, -3.805, -13.019], [-2.633, -1.443, -12.814], [-3.876, -6.048, -12.531], [-5.175, -0.878, -12.414], [-6.373, -6.32, -12.058], [-1.358, -2.242, -10.311], [-3.699, -0.246, -10.291], [-6.269, -7.798, -9.941], [-3.708, -6.639, -9.962], [-1.493, -4.785, -9.958], [-3.882, -2.907, -9.933], [-3.731, -9.509, -9.852], [-1.265, -2.012, -8.012], [-3.767, -0.488, -8.003], [-6.291, -5.504, -7.903], [-3.775, -5.564, -7.903], [-6.292, -7.099, -7.886], [-3.782, -2.092, -7.898], [-3.776, -7.073, -7.888], [-1.254, -0.413, -7.899], [-2.509, -2.428, -7.16], [-5.052, -2.414, -7.152], [-2.518, -5.144, -7.129], [-5.023, -0.089, -7.152], [-5.031, -5.129, -7.141], [-2.52, -0.086, -7.145], [-5.036, -7.468, -7.116], [-2.515, -7.468, -7.114], [-5.036, -3.773, -6.333], [-2.523, -3.784, -6.328], [-5.038, -8.813, -6.306], [-2.508, -8.818, -6.316], [-2.519, -1.262, -6.156], [-5.038, -1.251, -6.148], [-2.508, -6.303, -6.114], [-5.038, -6.298, -6.124], [-3.779, -3.778, -5.388], [-3.77, -8.824, -5.386], [-1.26, -3.779, -5.402], [-6.295, -8.807, -5.381], [-3.775, -1.263, -5.306], [-1.264, -1.262, -5.301], [-6.288, -6.28, -5.272], [-3.778, -6.299, -5.287], [-3.776, -10.072, -4.449], [-3.775, -5.035, -4.445], [-3.776, 0.005, -4.456], [-1.259, -5.015, -4.44], [-1.26, -2.53, -4.455], [-3.777, -2.521, -4.456], [-3.778, -7.566, -4.445], [-6.294, -7.556, -4.444], [-5.036, -10.071, -3.561], [-5.036, -7.553, -3.561], [-5.036, -5.036, -3.561], [-2.518, -10.071, -3.561], [-2.518, -7.553, -3.561], [-2.518, -5.036, -3.561], [-2.518, -2.518, -3.561], [-5.036, -2.518, -3.561], [-5.036, -8.812, -2.67], [-5.036, -6.294, -2.67], [-5.036, -3.777, -2.67], [-2.518, -8.812, -2.67], [-2.518, -6.294, -2.67], [-2.518, -3.777, -2.67], [-2.518, -1.259, -2.67], [-5.036, -1.259, -2.67], [-1.259, -1.259, -1.78], [-3.777, -8.812, -1.78], [-3.777, -6.294, -1.78], [-3.777, -1.259, -1.78], [-6.294, -8.812, -1.78], [-6.294, -6.294, -1.78], [-1.259, -3.777, -1.78], [-3.777, -3.777, -1.78], [-3.777, -10.071, -0.89], [-3.777, -7.553, -0.89], [-3.777, -5.036, -0.89], [-3.777, 0.0, -0.89], [-6.294, -7.553, -0.89], [-6.294, -5.036, -0.89], [-1.259, -2.518, -0.89], [-3.777, -2.518, -0.89], [-5.036, -2.518, 0.0], [-2.518, -10.071, 0.0], [-2.518, -7.553, 0.0], [-2.518, -2.518, 0.0], [-5.036, -10.071, 0.0], [-5.036, -7.553, 0.0], [-5.036, -5.036, 0.0], [-2.518, -5.036, 0.0], [-5.036, -1.259, 0.89], [-2.518, -8.812, 0.89], [-2.518, -6.294, 0.89], [-2.518, -1.259, 0.89], [-5.036, -8.812, 0.89], [-5.036, -6.294, 0.89], [-5.036, -3.777, 0.89], [-2.518, -3.777, 0.89], [-3.777, -3.777, 1.78], [-3.777, -1.259, 1.78], [-6.294, -8.812, 1.78], [-1.259, -3.777, 1.78], [-1.259, -1.259, 1.78], [-3.777, -8.812, 1.78], [-3.777, -6.294, 1.78], [-6.294, -6.294, 1.78], [-3.777, -2.518, 2.67], [-6.294, -10.071, 2.67], [-6.294, -7.553, 2.67], [-1.259, -2.518, 2.67], [-3.777, -10.071, 2.67], [-3.777, -7.553, 2.67], [-3.777, -5.036, 2.67], [-1.259, -5.036, 2.67], [-2.518, -5.036, 3.561], [-2.518, -2.518, 3.561], [-5.036, -10.071, 3.561], [-5.036, -5.036, 3.561], [-5.036, -2.518, 3.561], [-2.518, -10.071, 3.561], [-2.518, -7.553, 3.561], [-5.036, -7.553, 3.561], [-5.04, -1.274, 4.448], [-5.039, -3.765, 4.451], [-2.516, -1.275, 4.449], [-2.524, -8.796, 4.448], [-2.515, -3.762, 4.452], [-5.034, -8.796, 4.448], [-2.518, -6.309, 4.451], [-5.037, -6.308, 4.453], [-3.779, -1.278, 5.333], [-1.258, -3.759, 5.345], [-3.779, -8.79, 5.344], [-1.259, -1.274, 5.338], [-3.777, -3.769, 5.338], [-6.297, -8.787, 5.329], [-3.776, -6.305, 5.342], [-6.295, -6.31, 5.343], [-1.265, 0.001, 6.169], [-3.78, 0.007, 6.154], [-1.262, -5.031, 6.175], [-3.78, -5.037, 6.186], [-3.786, -2.526, 6.28], [-6.307, -7.555, 6.292], [-3.787, -7.542, 6.298], [-1.272, -2.52, 6.289], [-2.527, -0.005, 7.003], [-2.518, -10.072, 7.004], [-5.045, -5.026, 7.024], [-2.515, -5.031, 7.024], [-2.535, -2.526, 7.213], [-5.054, -7.555, 7.222], [-5.04, -2.523, 7.209], [-2.522, -7.558, 7.226], [-5.05, -1.167, 7.997], [-2.528, -1.172, 8.0], [-5.047, -8.92, 8.02], [-2.518, -6.193, 8.02], [-5.048, -6.19, 8.023], [-5.036, -3.872, 8.042], [-2.542, -3.877, 8.042], [-2.523, -8.913, 8.042], [-3.783, -5.856, 8.765], [-3.792, -0.819, 8.768], [-1.271, -0.773, 8.789], [-3.789, -9.334, 8.788], [-1.269, -4.2, 8.791], [-6.298, -9.295, 8.813], [-6.3, -5.806, 8.879], [-3.79, -4.271, 8.896], [-3.694, -6.764, 10.703], [-3.852, -1.56, 10.813], [-1.266, -3.36, 10.841], [-1.348, -0.53, 10.891], [-5.917, -8.628, 10.888], [-6.284, -6.092, 11.124], [-3.751, -4.096, 11.258], [-3.696, -0.044, 12.994], [-4.957, -5.57, 13.33], [-1.154, -0.543, 13.465], [-2.46, -5.05, 13.707], [-2.28, -7.724, 13.879], [-3.682, -2.668, 13.844], [-1.039, -3.402, 15.382], [-4.777, -8.461, 15.496], [-2.322, -1.058, 15.757], [-6.024, -6.151, 15.89], [-4.836, -0.441, 16.481], [-3.508, -5.423, 16.299], [-3.41, -2.826, 17.626], [-2.222, -7.917, 17.78], [-0.888, -2.22, 18.337], [-4.74, -7.199, 18.197], [-4.672, -9.927, 18.696], [-6.02, -4.896, 18.513]]}, "structure_relaxed_in_r2scan": {"lattice_angstrom": [[-5.035, 0.0, 0.0], [-2.518, -10.071, 0.0], [2.076, 3.702, 33.111]], "species": ["Sn", "Sn", "Rh", "Sn", "Sn", "Rh", "Rh", "Rh", "Sn", "Rh", "Sn", "Sn", "Sn", "C", "C", "C", "C", "C", "C", "C", "C", "C", "C", "C", "C", "C", "C", "C", "C", "C", "C", "C", "C", "C", "C", "C", "C", "C", "C", "C", "C", "C", "C", "C", "C", "C", "C", "C", "C", "C", "C", "C", "C", "C", "C", "C", "C", "C", "C", "C", "C", "C", "C", "C", "C", "C", "C", "C", "C", "C", "C", "C", "C", "C", "C", "C", "C", "C", "C", "C", "C", "C", "C", "C", "C", "C", "C", "C", "C", "C", "C", "C", "C", "C", "C", "C", "C", "C", "C", "C", "C", "C", "C", "C", "C", "C", "C", "C", "C", "C", "C", "C", "C", "C", "C", "C", "C", "C", "C", "C", "C", "C", "C", "C", "C", "C", "C", "C", "C", "C", "C", "C", "C", "C", "C", "C", "C", "C", "C", "C", "C", "C", "C", "C", "C", "C", "C", "C", "C", "C", "C", "C", "C", "C", "C", "C", "C", "C", "C", "C", "C", "C", "C", "C", "C", "C", "C", "C", "C", "C", "C", "C", "C", "Sn", "Sn", "Sn", "Rh", "Sn", "Rh", "Rh", "Rh", "Sn", "Sn", "Rh", "Sn", "Sn", "Sn", "Sn", "Rh", "Rh", "Sn", "Sn", "Sn", "Sn", "Rh", "Rh", "Sn", "Sn"], "cartesian_positions_angstrom": [[-5.509, -9.01, -12.925], [-1.563, -3.983, -13.094], [-2.785, -1.691, -12.687], [-3.979, -6.261, -12.568], [-5.293, -1.044, -12.344], [-6.478, -6.442, -12.105], [-1.316, -2.237, -10.195], [-3.726, -0.288, -10.25], [-6.341, -7.818, -9.927], [-3.753, -6.367, -9.923], [-1.306, -4.825, -9.99], [-3.811, -3.05, -9.936], [-3.77, -9.492, -9.838], [-1.254, -2.031, -8.008], [-3.775, -0.485, -7.993], [-6.295, -5.497, -7.915], [-3.779, -5.553, -7.899], [-6.295, -7.106, -7.896], [-3.776, -2.096, -7.923], [-3.782, -7.045, -7.888], [-1.256, -0.402, -7.902], [-2.508, -2.427, -7.16], [-5.042, -2.43, -7.16], [-2.513, -5.123, -7.137], [-5.026, -0.084, -7.146], [-5.043, -5.124, -7.139], [-2.526, -0.087, -7.146], [-5.043, -7.468, -7.123], [-2.515, -7.466, -7.122], [-5.038, -3.775, -6.335], [-2.513, -3.772, -6.335], [-5.04, -8.815, -6.324], [-2.513, -8.813, -6.324], [-2.516, -1.262, -6.15], [-5.035, -1.259, -6.153], [-2.516, -6.292, -6.124], [-5.04, -6.294, -6.124], [-3.776, -3.771, -5.402], [-3.776, -8.819, -5.395], [-1.258, -3.776, -5.4], [-6.295, -8.811, -5.393], [-3.777, -1.265, -5.3], [-1.258, -1.256, -5.298], [-6.295, -6.292, -5.278], [-3.777, -6.292, -5.284], [-3.776, -10.064, -4.45], [-3.777, -5.023, -4.451], [-3.776, 0.007, -4.453], [-1.259, -5.023, -4.447], [-1.259, -2.526, -4.454], [-3.776, -2.527, -4.452], [-3.777, -7.564, -4.45], [-6.294, -7.563, -4.445], [-5.036, -10.071, -3.561], [-5.036, -7.553, -3.561], [-5.036, -5.036, -3.561], [-2.518, -10.071, -3.561], [-2.518, -7.553, -3.561], [-2.518, -5.036, -3.561], [-2.518, -2.518, -3.561], [-5.036, -2.518, -3.561], [-5.036, -8.812, -2.67], [-5.036, -6.294, -2.67], [-5.036, -3.777, -2.67], [-2.518, -8.812, -2.67], [-2.518, -6.294, -2.67], [-2.518, -3.777, -2.67], [-2.518, -1.259, -2.67], [-5.036, -1.259, -2.67], [-1.259, -1.259, -1.78], [-3.777, -8.812, -1.78], [-3.777, -6.294, -1.78], [-3.777, -1.259, -1.78], [-6.294, -8.812, -1.78], [-6.294, -6.294, -1.78], [-1.259, -3.777, -1.78], [-3.777, -3.777, -1.78], [-3.777, -10.071, -0.89], [-3.777, -7.553, -0.89], [-3.777, -5.036, -0.89], [-3.777, 0.0, -0.89], [-6.294, -7.553, -0.89], [-6.294, -5.036, -0.89], [-1.259, -2.518, -0.89], [-3.777, -2.518, -0.89], [-5.036, -2.518, 0.0], [-2.518, -10.071, 0.0], [-2.518, -7.553, 0.0], [-2.518, -2.518, 0.0], [-5.036, -10.071, 0.0], [-5.036, -7.553, 0.0], [-5.036, -5.036, 0.0], [-2.518, -5.036, 0.0], [-5.036, -1.259, 0.89], [-2.518, -8.812, 0.89], [-2.518, -6.294, 0.89], [-2.518, -1.259, 0.89], [-5.036, -8.812, 0.89], [-5.036, -6.294, 0.89], [-5.036, -3.777, 0.89], [-2.518, -3.777, 0.89], [-3.777, -3.777, 1.78], [-3.777, -1.259, 1.78], [-6.294, -8.812, 1.78], [-1.259, -3.777, 1.78], [-1.259, -1.259, 1.78], [-3.777, -8.812, 1.78], [-3.777, -6.294, 1.78], [-6.294, -6.294, 1.78], [-3.777, -2.518, 2.67], [-6.294, -10.071, 2.67], [-6.294, -7.553, 2.67], [-1.259, -2.518, 2.67], [-3.777, -10.071, 2.67], [-3.777, -7.553, 2.67], [-3.777, -5.036, 2.67], [-1.259, -5.036, 2.67], [-2.518, -5.036, 3.561], [-2.518, -2.518, 3.561], [-5.036, -10.071, 3.561], [-5.036, -5.036, 3.561], [-5.036, -2.518, 3.561], [-2.518, -10.071, 3.561], [-2.518, -7.553, 3.561], [-5.036, -7.553, 3.561], [-5.036, -1.276, 4.45], [-5.034, -3.762, 4.453], [-2.516, -1.276, 4.449], [-2.517, -8.797, 4.448], [-2.518, -3.762, 4.453], [-5.037, -8.797, 4.447], [-2.518, -6.306, 4.452], [-5.037, -6.306, 4.452], [-3.776, -1.278, 5.336], [-1.259, -3.762, 5.344], [-3.777, -8.797, 5.335], [-1.259, -1.278, 5.341], [-3.776, -3.764, 5.346], [-6.294, -8.797, 5.334], [-3.778, -6.306, 5.342], [-6.295, -6.306, 5.345], [-1.257, -0.002, 6.167], [-3.777, -0.003, 6.162], [-1.26, -5.029, 6.187], [-3.777, -5.038, 6.187], [-3.777, -2.518, 6.296], [-6.296, -7.554, 6.284], [-3.776, -7.55, 6.287], [-1.258, -2.524, 6.3], [-2.519, 0.002, 7.006], [-2.515, -10.07, 7.01], [-5.036, -5.035, 7.039], [-2.52, -5.036, 7.041], [-2.522, -2.519, 7.23], [-5.041, -7.552, 7.21], [-5.031, -2.519, 7.232], [-2.513, -7.552, 7.213], [-5.032, -1.166, 8.031], [-2.521, -1.164, 8.026], [-5.041, -8.897, 8.008], [-2.513, -6.213, 8.034], [-5.047, -6.212, 8.029], [-5.024, -3.868, 8.05], [-2.528, -3.868, 8.049], [-2.513, -8.896, 8.012], [-3.784, -5.896, 8.79], [-3.776, -0.796, 8.799], [-1.258, -0.731, 8.795], [-3.776, -9.309, 8.776], [-1.258, -4.205, 8.802], [-6.295, -9.26, 8.788], [-6.298, -5.816, 8.878], [-3.777, -4.269, 8.905], [-3.797, -6.899, 10.715], [-3.71, -1.486, 10.869], [-1.217, -3.284, 10.804], [-1.28, 0.12, 10.827], [-6.26, -8.567, 10.833], [-6.364, -6.017, 11.11], [-3.722, -4.063, 11.132], [-3.64, 0.083, 13.006], [-4.884, -5.355, 13.231], [-1.106, -0.189, 13.448], [-2.372, -4.797, 13.668], [-2.148, -7.492, 13.889], [-3.581, -2.454, 13.914], [-0.952, -3.158, 15.344], [-4.666, -8.194, 15.546], [-2.25, -0.802, 15.754], [-5.927, -5.887, 15.831], [-4.747, -0.134, 16.432], [-3.418, -5.185, 16.263], [-3.358, -2.589, 17.564], [-2.151, -7.615, 17.77], [-0.83, -1.932, 18.204], [-4.666, -6.904, 18.225], [-4.63, -9.628, 18.634], [-5.954, -4.616, 18.448]]}}, {"contact_face": "(310)", "contact_strains_percent": [1.9, -3.7], "area_angstrom2": 57.1, "formula": "C198Rh14Sn28", "electron_barrier_eV": 4.43, "hole_barrier_eV": 0.86, "interface_energy_J_per_m2": 4.48, "rough_electron_barriers_at_the_semiconductors_upper_and_lower_faces_from_the_field_in_its_middle_eV": [4.37, 4.49], "k_mesh": [6, 4, 1], "largest_force_eV_per_angstrom": 0.201, "relaxation_settled": false, "thickest_mixed_layer_angstrom": 0.0, "contact_atoms": 42, "contact_atoms_over_3.6_angstrom_from_the_semiconductors": 29, "structure_from_the_learned_potential": {"lattice_angstrom": [[-5.035, -2.518, 0.0], [2.518, -10.071, 0.0], [-0.675, -2.427, 34.661]], "species": ["Sn", "Sn", "Rh", "Rh", "Sn", "Sn", "Sn", "Rh", "Sn", "Sn", "Rh", "Sn", "C", "C", "C", "C", "C", "C", "C", "C", "C", "C", "C", "C", "C", "C", "C", "C", "C", "C", "C", "C", "C", "C", "C", "C", "C", "C", "C", "C", "C", "C", "C", "C", "C", "C", "C", "C", "C", "C", "C", "C", "C", "C", "C", "C", "C", "C", "C", "C", "C", "C", "C", "C", "C", "C", "C", "C", "C", "C", "C", "C", "C", "C", "C", "C", "C", "C", "C", "C", "C", "C", "C", "C", "C", "C", "C", "C", "C", "C", "C", "C", "C", "C", "C", "C", "C", "C", "C", "C", "C", "C", "C", "C", "C", "C", "C", "C", "C", "C", "C", "C", "C", "C", "C", "C", "C", "C", "C", "C", "C", "C", "C", "C", "C", "C", "C", "C", "C", "C", "C", "C", "C", "C", "C", "C", "C", "C", "C", "C", "C", "C", "C", "C", "C", "C", "C", "C", "C", "C", "C", "C", "C", "C", "C", "C", "C", "C", "C", "C", "C", "C", "C", "C", "C", "C", "C", "C", "C", "C", "C", "C", "C", "C", "C", "C", "C", "C", "C", "C", "C", "C", "C", "C", "C", "C", "C", "C", "C", "C", "C", "C", "C", "C", "C", "C", "C", "C", "C", "C", "C", "C", "C", "C", "C", "C", "C", "C", "C", "C", "Sn", "Rh", "Sn", "Sn", "Rh", "Sn", "Sn", "Sn", "Rh", "Rh", "Sn", "Sn", "Sn", "Sn", "Rh", "Rh", "Sn", "Sn", "Sn", "Sn", "Rh", "Rh", "Sn", "Sn", "Sn", "Sn", "Rh", "Rh", "Sn", "Sn"], "cartesian_positions_angstrom": [[0.142, -9.079, -13.237], [-0.603, -2.046, -13.124], [-0.548, -4.805, -12.86], [-3.168, -5.77, -12.539], [-1.712, -11.66, -12.379], [-3.262, -8.635, -12.5], [-1.102, -6.781, -10.95], [1.205, -8.229, -10.883], [-1.647, -0.79, -10.73], [-2.968, -3.754, -10.679], [-1.338, -9.469, -10.81], [0.374, -3.983, -10.51], [-1.288, -3.77, -9.019], [1.743, -8.775, -8.83], [-1.742, -6.308, -8.854], [-4.214, -3.781, -8.826], [-1.752, -11.29, -8.768], [-0.788, -1.247, -8.816], [-1.769, -8.834, -8.806], [-3.345, -6.307, -8.782], [-3.292, -8.833, -8.729], [-1.327, -5.015, -8.115], [-1.21, -2.539, -8.104], [-3.852, -2.498, -8.044], [1.362, -10.053, -8.024], [-1.356, -7.557, -8.04], [1.35, -7.554, -7.996], [-3.782, -5.034, -7.999], [-1.364, -10.062, -7.992], [-3.684, -7.568, -7.995], [-2.525, -2.488, -7.209], [-0.003, -10.062, -7.21], [-0.002, -7.565, -7.211], [0.004, -5.05, -7.203], [0.005, -2.587, -7.112], [-2.529, -4.958, -7.112], [-2.512, -12.578, -7.034], [-2.504, -7.555, -7.016], [-2.517, -10.07, -6.982], [0.0, -11.318, -6.283], [-0.001, -6.298, -6.29], [0.005, -8.816, -6.28], [-2.524, -3.737, -6.247], [-0.002, -3.802, -6.243], [0.003, -1.275, -6.215], [-2.519, -6.269, -6.211], [-2.518, -11.334, -6.16], [-2.517, -8.808, -6.155], [-1.267, -1.264, -5.35], [-3.778, -3.775, -5.334], [-1.263, -3.778, -5.356], [-1.245, -11.328, -5.326], [1.248, -8.808, -5.326], [-1.25, -6.286, -5.353], [1.242, -6.29, -5.327], [-3.779, -6.296, -5.336], [-1.242, -8.81, -5.335], [-1.26, -2.524, -4.46], [-3.778, -5.037, -4.451], [1.247, -10.069, -4.452], [-3.768, -2.519, -4.446], [-1.256, -5.032, -4.461], [-1.242, -10.066, -4.447], [-1.248, -7.551, -4.455], [1.243, -7.546, -4.444], [1.25, -5.031, -4.446], [-2.518, -10.071, -3.561], [-2.518, -7.553, -3.561], [-2.518, -5.036, -3.561], [-2.518, -2.518, -3.561], [0.0, -10.071, -3.561], [0.0, -7.553, -3.561], [0.0, -5.036, -3.561], [0.0, -2.518, -3.561], [2.518, -10.071, -3.561], [-2.518, -8.812, -2.67], [-2.518, -6.294, -2.67], [-2.518, -3.777, -2.67], [-2.518, -1.259, -2.67], [0.0, -8.812, -2.67], [0.0, -6.294, -2.67], [0.0, -3.777, -2.67], [0.0, -1.259, -2.67], [-2.518, -11.33, -2.67], [-1.259, -11.33, -1.78], [-1.259, -8.812, -1.78], [-1.259, -6.294, -1.78], [-1.259, -3.777, -1.78], [-1.259, -1.259, -1.78], [1.259, -8.812, -1.78], [1.259, -6.294, -1.78], [-3.777, -6.294, -1.78], [-3.777, -3.777, -1.78], [-1.259, -10.071, -0.89], [-1.259, -7.553, -0.89], [-1.259, -5.036, -0.89], [-1.259, -2.518, -0.89], [1.259, -10.071, -0.89], [1.259, -7.553, -0.89], [1.259, -5.036, -0.89], [-3.777, -5.036, -0.89], [-3.777, -2.518, -0.89], [-2.518, -2.518, 0.0], [0.0, -10.071, 0.0], [0.0, -7.553, 0.0], [0.0, -5.036, 0.0], [0.0, -2.518, 0.0], [2.518, -10.071, 0.0], [-2.518, -10.071, 0.0], [-2.518, -7.553, 0.0], [-2.518, -5.036, 0.0], [0.0, -11.33, 0.89], [0.0, -8.812, 0.89], [0.0, -6.294, 0.89], [0.0, -3.777, 0.89], [0.0, -1.259, 0.89], [-2.518, -11.33, 0.89], [-2.518, -8.812, 0.89], [-2.518, -6.294, 0.89], [-2.518, -3.777, 0.89], [-1.259, -3.777, 1.78], [-1.259, -1.259, 1.78], [1.259, -8.812, 1.78], [1.259, -6.294, 1.78], [-3.777, -6.294, 1.78], [-3.777, -3.777, 1.78], [-1.259, -11.33, 1.78], [-1.259, -8.812, 1.78], [-1.259, -6.294, 1.78], [-1.259, -2.518, 2.67], [1.259, -10.071, 2.67], [1.259, -7.553, 2.67], [1.259, -5.036, 2.67], [-3.777, -5.036, 2.67], [-3.777, -2.518, 2.67], [-1.259, -10.071, 2.67], [-1.259, -7.553, 2.67], [-1.259, -5.036, 2.67], [0.0, -5.036, 3.561], [0.0, -2.518, 3.561], [2.518, -10.071, 3.561], [-2.518, -10.071, 3.561], [-2.518, -7.553, 3.561], [-2.518, -5.036, 3.561], [-2.518, -2.518, 3.561], [0.0, -10.071, 3.561], [0.0, -7.553, 3.561], [-2.519, -6.294, 4.441], [-2.521, -3.77, 4.444], [-2.517, -8.819, 4.444], [-0.001, -6.297, 4.451], [-0.001, -1.259, 4.45], [-0.002, -11.325, 4.452], [-0.002, -3.777, 4.451], [-2.516, -11.332, 4.446], [-0.003, -8.811, 4.454], [-1.271, -3.773, 5.328], [1.274, -6.295, 5.333], [-1.276, -6.298, 5.328], [-3.774, -3.772, 5.338], [-3.766, -6.292, 5.332], [1.268, -8.811, 5.334], [-1.261, -1.255, 5.336], [-1.272, -8.818, 5.34], [-1.263, -11.33, 5.347], [-1.277, -5.038, 6.205], [-1.282, -7.56, 6.219], [-3.761, -7.552, 6.216], [1.267, -7.556, 6.223], [-1.265, -2.515, 6.217], [1.268, -10.063, 6.228], [-3.772, -5.026, 6.228], [-3.78, -2.516, 6.238], [-1.267, -10.076, 6.247], [-0.006, -5.037, 7.036], [-0.014, -7.562, 7.052], [-0.003, -2.492, 7.087], [0.006, -10.088, 7.108], [-2.519, -2.554, 7.128], [-2.516, -12.544, 7.144], [-2.522, -7.564, 7.172], [-2.52, -5.044, 7.157], [-2.517, -10.061, 7.179], [-0.014, -6.304, 7.871], [-0.002, -3.774, 7.884], [-0.006, -8.799, 7.935], [-0.002, -1.185, 7.991], [-2.503, -1.336, 8.001], [-2.51, -3.805, 8.076], [-2.529, -6.304, 8.084], [-2.522, -8.81, 8.11], [-2.522, -11.294, 8.112], [1.142, -6.291, 8.865], [-1.247, -1.256, 8.885], [-1.188, -6.298, 8.896], [-3.891, -6.304, 8.883], [-1.179, -3.782, 8.884], [1.171, -8.782, 8.931], [-1.164, -8.801, 8.951], [-3.818, -3.77, 8.983], [-1.187, -11.362, 9.003], [-0.762, -5.04, 9.568], [0.73, -5.058, 9.655], [0.826, -10.059, 9.692], [-0.822, -2.517, 9.694], [0.775, -7.486, 9.711], [-4.25, -5.06, 9.694], [-0.796, -7.522, 9.751], [-0.774, -10.076, 9.746], [-3.743, -2.558, 9.898], [2.154, -10.043, 11.411], [1.239, -6.077, 11.568], [-2.066, -2.701, 11.538], [-3.456, -5.761, 11.591], [-1.321, -7.195, 11.826], [-1.415, -9.823, 11.852], [-0.827, -4.945, 13.172], [0.707, -7.982, 13.392], [0.645, -10.811, 13.42], [-1.973, -11.806, 13.784], [-4.433, -4.48, 14.002], [-2.744, -7.524, 14.124], [-1.479, -9.775, 15.411], [-2.286, -2.659, 15.336], [0.138, -4.125, 15.597], [-2.41, -5.329, 15.837], [0.042, -6.801, 16.028], [1.713, -9.768, 16.096], [-4.503, -4.504, 17.425], [-2.81, -7.42, 17.51], [-0.337, -8.944, 17.691], [-2.924, -10.096, 17.858], [-2.978, -1.555, 18.045], [-1.268, -4.463, 18.136], [0.06, -6.763, 19.45], [1.727, -9.719, 19.508], [-3.387, -3.608, 19.837], [-0.868, -2.35, 19.826], [-3.446, -6.294, 20.213], [-1.8, -9.25, 20.152]]}, "structure_relaxed_in_r2scan": {"lattice_angstrom": [[-5.035, -2.518, 0.0], [2.518, -10.071, 0.0], [-0.279, -2.302, 34.694]], "species": ["Sn", "Sn", "Rh", "Rh", "Sn", "Sn", "Sn", "Rh", "Sn", "Sn", "Rh", "Sn", "C", "C", "C", "C", "C", "C", "C", "C", "C", "C", "C", "C", "C", "C", "C", "C", "C", "C", "C", "C", "C", "C", "C", "C", "C", "C", "C", "C", "C", "C", "C", "C", "C", "C", "C", "C", "C", "C", "C", "C", "C", "C", "C", "C", "C", "C", "C", "C", "C", "C", "C", "C", "C", "C", "C", "C", "C", "C", "C", "C", "C", "C", "C", "C", "C", "C", "C", "C", "C", "C", "C", "C", "C", "C", "C", "C", "C", "C", "C", "C", "C", "C", "C", "C", "C", "C", "C", "C", "C", "C", "C", "C", "C", "C", "C", "C", "C", "C", "C", "C", "C", "C", "C", "C", "C", "C", "C", "C", "C", "C", "C", "C", "C", "C", "C", "C", "C", "C", "C", "C", "C", "C", "C", "C", "C", "C", "C", "C", "C", "C", "C", "C", "C", "C", "C", "C", "C", "C", "C", "C", "C", "C", "C", "C", "C", "C", "C", "C", "C", "C", "C", "C", "C", "C", "C", "C", "C", "C", "C", "C", "C", "C", "C", "C", "C", "C", "C", "C", "C", "C", "C", "C", "C", "C", "C", "C", "C", "C", "C", "C", "C", "C", "C", "C", "C", "C", "C", "C", "C", "C", "C", "C", "C", "C", "C", "C", "C", "C", "Sn", "Rh", "Sn", "Sn", "Rh", "Sn", "Sn", "Sn", "Rh", "Rh", "Sn", "Sn", "Sn", "Sn", "Rh", "Rh", "Sn", "Sn", "Sn", "Sn", "Rh", "Rh", "Sn", "Sn", "Sn", "Sn", "Rh", "Rh", "Sn", "Sn"], "cartesian_positions_angstrom": [[-0.276, -9.08, -13.243], [-0.98, -2.011, -13.109], [-0.847, -4.788, -12.815], [-3.516, -5.614, -12.602], [-2.133, -11.648, -12.473], [-3.687, -8.724, -12.55], [-1.337, -6.756, -10.998], [0.857, -8.47, -10.91], [-2.221, -0.92, -10.504], [-3.021, -3.732, -10.687], [-1.983, -9.309, -10.671], [0.304, -3.901, -10.488], [-1.302, -3.769, -8.997], [1.731, -8.804, -8.877], [-1.737, -6.302, -8.849], [-4.252, -3.786, -8.847], [-1.696, -11.295, -8.817], [-0.842, -1.261, -8.809], [-1.731, -8.816, -8.713], [-3.349, -6.303, -8.798], [-3.22, -8.833, -8.788], [-1.325, -5.02, -8.106], [-1.226, -2.54, -8.073], [-3.869, -2.511, -8.039], [1.355, -10.061, -8.024], [-1.335, -7.539, -8.02], [1.371, -7.565, -8.035], [-3.793, -5.037, -8.011], [-1.338, -10.07, -7.972], [-3.675, -7.564, -8.022], [-2.533, -2.504, -7.2], [0.007, -10.063, -7.197], [0.013, -7.549, -7.223], [0.009, -5.062, -7.213], [0.001, -2.59, -7.111], [-2.534, -4.968, -7.118], [-2.519, -12.586, -7.036], [-2.511, -7.546, -7.016], [-2.514, -10.083, -6.995], [-0.001, -11.326, -6.28], [0.005, -6.3, -6.29], [0.004, -8.807, -6.283], [-2.523, -3.75, -6.246], [-0.001, -3.811, -6.25], [0.001, -1.282, -6.214], [-2.521, -6.268, -6.207], [-2.518, -11.337, -6.163], [-2.515, -8.811, -6.164], [-1.266, -1.268, -5.353], [-3.776, -3.776, -5.337], [-1.26, -3.781, -5.354], [-1.245, -11.329, -5.331], [1.245, -8.815, -5.335], [-1.25, -6.285, -5.354], [1.248, -6.294, -5.335], [-3.781, -6.296, -5.336], [-1.243, -8.807, -5.334], [-1.26, -2.522, -4.458], [-3.778, -5.036, -4.448], [1.248, -10.075, -4.453], [-3.77, -2.518, -4.447], [-1.256, -5.034, -4.457], [-1.244, -10.069, -4.447], [-1.248, -7.548, -4.453], [1.246, -7.555, -4.448], [1.252, -5.036, -4.448], [-2.518, -10.071, -3.561], [-2.518, -7.553, -3.561], [-2.518, -5.036, -3.561], [-2.518, -2.518, -3.561], [0.0, -10.071, -3.561], [0.0, -7.553, -3.561], [0.0, -5.036, -3.561], [0.0, -2.518, -3.561], [2.518, -10.071, -3.561], [-2.518, -8.812, -2.67], [-2.518, -6.294, -2.67], [-2.518, -3.777, -2.67], [-2.518, -1.259, -2.67], [0.0, -8.812, -2.67], [0.0, -6.294, -2.67], [0.0, -3.777, -2.67], [0.0, -1.259, -2.67], [-2.518, -11.33, -2.67], [-1.259, -11.33, -1.78], [-1.259, -8.812, -1.78], [-1.259, -6.294, -1.78], [-1.259, -3.777, -1.78], [-1.259, -1.259, -1.78], [1.259, -8.812, -1.78], [1.259, -6.294, -1.78], [-3.777, -6.294, -1.78], [-3.777, -3.777, -1.78], [-1.259, -10.071, -0.89], [-1.259, -7.553, -0.89], [-1.259, -5.036, -0.89], [-1.259, -2.518, -0.89], [1.259, -10.071, -0.89], [1.259, -7.553, -0.89], [1.259, -5.036, -0.89], [-3.777, -5.036, -0.89], [-3.777, -2.518, -0.89], [-2.518, -2.518, 0.0], [0.0, -10.071, 0.0], [0.0, -7.553, 0.0], [0.0, -5.036, 0.0], [0.0, -2.518, 0.0], [2.518, -10.071, 0.0], [-2.518, -10.071, 0.0], [-2.518, -7.553, 0.0], [-2.518, -5.036, 0.0], [0.0, -11.33, 0.89], [0.0, -8.812, 0.89], [0.0, -6.294, 0.89], [0.0, -3.777, 0.89], [0.0, -1.259, 0.89], [-2.518, -11.33, 0.89], [-2.518, -8.812, 0.89], [-2.518, -6.294, 0.89], [-2.518, -3.777, 0.89], [-1.259, -3.777, 1.78], [-1.259, -1.259, 1.78], [1.259, -8.812, 1.78], [1.259, -6.294, 1.78], [-3.777, -6.294, 1.78], [-3.777, -3.777, 1.78], [-1.259, -11.33, 1.78], [-1.259, -8.812, 1.78], [-1.259, -6.294, 1.78], [-1.259, -2.518, 2.67], [1.259, -10.071, 2.67], [1.259, -7.553, 2.67], [1.259, -5.036, 2.67], [-3.777, -5.036, 2.67], [-3.777, -2.518, 2.67], [-1.259, -10.071, 2.67], [-1.259, -7.553, 2.67], [-1.259, -5.036, 2.67], [0.0, -5.036, 3.561], [0.0, -2.518, 3.561], [2.518, -10.071, 3.561], [-2.518, -10.071, 3.561], [-2.518, -7.553, 3.561], [-2.518, -5.036, 3.561], [-2.518, -2.518, 3.561], [0.0, -10.071, 3.561], [0.0, -7.553, 3.561], [-2.519, -6.292, 4.445], [-2.52, -3.771, 4.45], [-2.516, -8.816, 4.445], [-0.001, -6.296, 4.451], [0.001, -1.261, 4.455], [0.0, -11.325, 4.453], [0.001, -3.777, 4.453], [-2.515, -11.334, 4.453], [-0.002, -8.812, 4.454], [-1.267, -3.775, 5.336], [1.274, -6.296, 5.335], [-1.275, -6.296, 5.334], [-3.774, -3.772, 5.35], [-3.766, -6.289, 5.343], [1.266, -8.814, 5.34], [-1.26, -1.255, 5.343], [-1.271, -8.818, 5.343], [-1.258, -11.331, 5.351], [-1.277, -5.037, 6.216], [-1.277, -7.559, 6.219], [-3.761, -7.553, 6.221], [1.274, -7.556, 6.224], [-1.264, -2.517, 6.226], [1.263, -10.066, 6.236], [-3.768, -5.025, 6.244], [-3.777, -2.514, 6.249], [-1.263, -10.078, 6.249], [-0.005, -5.035, 7.043], [-0.006, -7.563, 7.047], [-0.005, -2.491, 7.096], [0.004, -10.091, 7.113], [-2.516, -2.548, 7.141], [-2.517, -12.555, 7.147], [-2.516, -7.556, 7.172], [-2.515, -5.044, 7.173], [-2.512, -10.065, 7.181], [-0.006, -6.307, 7.862], [0.0, -3.773, 7.901], [-0.002, -8.802, 7.932], [-0.006, -1.19, 8.008], [-2.506, -1.329, 8.012], [-2.508, -3.802, 8.097], [-2.518, -6.303, 8.096], [-2.516, -8.808, 8.106], [-2.52, -11.305, 8.108], [1.156, -6.294, 8.864], [-1.254, -1.255, 8.9], [-1.169, -6.31, 8.89], [-3.872, -6.298, 8.889], [-1.178, -3.781, 8.922], [1.175, -8.785, 8.928], [-1.166, -8.81, 8.943], [-3.817, -3.766, 8.986], [-1.197, -11.353, 9.0], [-0.733, -5.061, 9.601], [0.747, -5.054, 9.638], [0.819, -10.059, 9.698], [-0.811, -2.51, 9.724], [0.779, -7.494, 9.718], [-4.227, -5.053, 9.7], [-0.78, -7.535, 9.728], [-0.782, -10.07, 9.744], [-3.76, -2.54, 9.908], [2.126, -9.992, 11.408], [1.192, -5.977, 11.528], [-2.098, -2.609, 11.564], [-3.53, -5.698, 11.641], [-1.343, -7.068, 11.758], [-1.476, -9.75, 11.837], [-0.844, -4.857, 13.154], [0.697, -7.876, 13.405], [0.6, -10.665, 13.446], [-1.978, -11.754, 13.818], [-4.462, -4.381, 13.991], [-2.722, -7.432, 14.121], [-1.474, -9.682, 15.393], [-2.311, -2.555, 15.353], [0.114, -4.013, 15.53], [-2.416, -5.251, 15.867], [0.055, -6.688, 16.034], [1.711, -9.657, 16.106], [-4.496, -4.387, 17.394], [-2.793, -7.327, 17.518], [-0.354, -8.856, 17.696], [-2.96, -9.976, 17.88], [-2.997, -1.466, 18.04], [-1.269, -4.377, 18.136], [0.042, -6.639, 19.478], [1.729, -9.613, 19.499], [-3.374, -3.5, 20.001], [-0.868, -2.237, 19.682], [-3.412, -6.157, 20.135], [-1.81, -9.121, 20.18]]}}, {"contact_face": "(101)", "contact_strains_percent": [5.0, -1.8], "area_angstrom2": 57.1, "formula": "C180Rh13Sn24", "electron_barrier_eV": 4.57, "hole_barrier_eV": 0.72, "interface_energy_J_per_m2": 4.72, "k_mesh": [6, 4, 1], "largest_force_eV_per_angstrom": 0.241, "relaxation_settled": true, "thickest_mixed_layer_angstrom": 0.0, "contact_atoms": 37, "contact_atoms_over_3.6_angstrom_from_the_semiconductors": 24, "structure_from_the_learned_potential": {"lattice_angstrom": [[2.518, 5.035, 0.0], [-10.071, 2.518, 0.0], [3.257, -1.449, 31.295]], "species": ["Sn", "Sn", "Rh", "Sn", "Rh", "Sn", "Sn", "Sn", "Rh", "Sn", "Rh", "Sn", "Rh", "C", "C", "C", "C", "C", "C", "C", "C", "C", "C", "C", "C", "C", "C", "C", "C", "C", "C", "C", "C", "C", "C", "C", "C", "C", "C", "C", "C", "C", "C", "C", "C", "C", "C", "C", "C", "C", "C", "C", "C", "C", "C", "C", "C", "C", "C", "C", "C", "C", "C", "C", "C", "C", "C", "C", "C", "C", "C", "C", "C", "C", "C", "C", "C", "C", "C", "C", "C", "C", "C", "C", "C", "C", "C", "C", "C", "C", "C", "C", "C", "C", "C", "C", "C", "C", "C", "C", "C", "C", "C", "C", "C", "C", "C", "C", "C", "C", "C", "C", "C", "C", "C", "C", "C", "C", "C", "C", "C", "C", "C", "C", "C", "C", "C", "C", "C", "C", "C", "C", "C", "C", "C", "C", "C", "C", "C", "C", "C", "C", "C", "C", "C", "C", "C", "C", "C", "C", "C", "C", "C", "C", "C", "C", "C", "C", "C", "C", "C", "C", "C", "C", "C", "C", "C", "C", "C", "C", "C", "C", "C", "C", "C", "C", "C", "C", "C", "C", "C", "C", "C", "C", "C", "C", "C", "C", "C", "C", "C", "C", "C", "Sn", "Sn", "Rh", "Rh", "Sn", "Sn", "Sn", "Sn", "Rh", "Rh", "Sn", "Sn", "Sn", "Sn", "Rh", "Rh", "Sn", "Sn", "Sn", "Sn", "Rh", "Rh", "Sn", "Sn"], "cartesian_positions_angstrom": [[-1.636, 3.161, -12.536], [-7.856, 2.085, -12.334], [0.381, 5.444, -12.077], [-8.252, 5.598, -12.017], [-5.866, 4.394, -11.968], [-4.581, 1.885, -11.628], [-0.278, 1.211, -10.25], [-3.921, 4.934, -10.13], [-2.617, 2.56, -9.908], [-0.941, 4.62, -9.87], [-6.213, 6.721, -9.705], [-6.656, 3.468, -9.618], [1.27, 3.447, -9.582], [-6.338, 5.112, -8.09], [-3.8, 5.548, -7.968], [-3.732, 2.052, -7.963], [-1.29, 1.984, -7.95], [-8.793, 2.894, -7.949], [-8.823, 4.629, -7.946], [-1.254, 5.502, -7.915], [-6.288, 2.109, -7.906], [-1.254, 0.368, -7.906], [-5.074, 5.114, -7.205], [-7.55, 5.004, -7.17], [-2.533, 5.14, -7.173], [-0.012, 2.415, -7.159], [-5.018, 2.443, -7.158], [-2.513, 2.396, -7.131], [0.003, 0.068, -7.116], [-0.001, 5.111, -7.105], [-7.55, 2.524, -7.095], [-2.516, 3.774, -6.338], [-0.018, 3.762, -6.313], [-5.008, 3.775, -6.318], [-7.583, 6.304, -6.278], [-7.481, 3.772, -6.206], [-5.114, 6.316, -6.205], [-5.04, 1.258, -6.157], [0.006, 1.253, -6.149], [-2.52, 1.257, -6.119], [-3.77, 3.785, -5.402], [-1.269, 3.771, -5.397], [1.244, 3.774, -5.384], [-6.254, 3.778, -5.356], [-6.333, 6.288, -5.345], [-3.803, 6.304, -5.33], [-8.789, 3.779, -5.325], [-3.784, 1.251, -5.286], [-1.255, 1.251, -5.283], [-3.782, 5.032, -4.464], [-6.287, 5.034, -4.459], [-8.803, 5.04, -4.466], [-6.289, 2.528, -4.445], [-3.773, 2.526, -4.454], [-1.259, 5.02, -4.451], [-1.263, 2.524, -4.452], [-8.823, 2.519, -4.449], [1.255, 5.018, -4.444], [-7.553, 2.518, -3.561], [-7.553, 5.036, -3.561], [-5.036, 2.518, -3.561], [-5.036, 5.036, -3.561], [-2.518, 2.518, -3.561], [-2.518, 5.036, -3.561], [0.0, 0.0, -3.561], [0.0, 2.518, -3.561], [0.0, 5.036, -3.561], [-7.553, 3.777, -2.67], [-7.553, 6.294, -2.67], [-5.036, 3.777, -2.67], [-5.036, 6.294, -2.67], [-2.518, 3.777, -2.67], [-5.036, 1.259, -2.67], [0.0, 1.259, -2.67], [0.0, 3.777, -2.67], [-2.518, 1.259, -2.67], [-3.777, 6.294, -1.78], [-6.294, 3.777, -1.78], [-3.777, 1.259, -1.78], [-3.777, 3.777, -1.78], [-1.259, 1.259, -1.78], [-1.259, 3.777, -1.78], [-6.294, 6.294, -1.78], [-8.812, 3.777, -1.78], [1.259, 3.777, -1.78], [-6.294, 2.518, -0.89], [-6.294, 5.036, -0.89], [-3.777, 2.518, -0.89], [-3.777, 5.036, -0.89], [-1.259, 2.518, -0.89], [-1.259, 5.036, -0.89], [-8.812, 2.518, -0.89], [1.259, 2.518, -0.89], [1.259, 5.036, -0.89], [-2.518, 5.036, 0.0], [-5.036, 2.518, 0.0], [0.0, 5.036, 0.0], [-2.518, 2.518, 0.0], [0.0, 0.0, 0.0], [0.0, 2.518, 0.0], [-5.036, 5.036, 0.0], [-7.553, 2.518, 0.0], [-7.553, 5.036, 0.0], [-2.518, 6.294, 0.89], [-5.036, 3.777, 0.89], [-2.518, 1.259, 0.89], [-2.518, 3.777, 0.89], [0.0, 1.259, 0.89], [0.0, 3.777, 0.89], [-5.036, 6.294, 0.89], [-7.553, 3.777, 0.89], [-7.553, 6.294, 0.89], [-1.259, 3.777, 1.78], [-3.777, 1.259, 1.78], [1.259, 3.777, 1.78], [-1.259, 1.259, 1.78], [-6.294, 6.294, 1.78], [-8.812, 3.777, 1.78], [-3.777, 3.777, 1.78], [-3.777, 6.294, 1.78], [-6.294, 3.777, 1.78], [-1.259, 5.036, 2.67], [-3.777, 2.518, 2.67], [1.259, 5.036, 2.67], [-1.259, 2.518, 2.67], [-8.812, 2.518, 2.67], [1.259, 2.518, 2.67], [-3.777, 5.036, 2.67], [-6.294, 2.518, 2.67], [-6.294, 5.036, 2.67], [0.0, 2.518, 3.561], [0.0, 5.036, 3.561], [-7.553, 5.036, 3.561], [0.0, 0.0, 3.561], [-5.036, 5.036, 3.561], [-7.553, 2.518, 3.561], [-2.518, 2.518, 3.561], [-2.518, 5.036, 3.561], [-5.036, 2.518, 3.561], [-5.035, 1.278, 4.446], [-2.511, 3.762, 4.439], [-0.002, 3.77, 4.443], [-5.035, 6.302, 4.443], [-7.561, 6.293, 4.445], [-5.044, 3.763, 4.445], [-2.516, 1.27, 4.451], [-0.002, 1.263, 4.454], [-7.558, 3.774, 4.45], [-3.781, 6.315, 5.327], [-3.779, 3.762, 5.324], [-1.257, 3.754, 5.33], [-3.775, 1.273, 5.335], [1.253, 3.772, 5.34], [-6.296, 6.299, 5.34], [-1.253, 1.265, 5.355], [-8.814, 3.781, 5.351], [-6.305, 3.771, 5.353], [-3.787, 5.036, 6.148], [-1.256, 5.025, 6.154], [1.276, 5.034, 6.205], [-6.322, 5.034, 6.22], [-8.778, 2.526, 6.246], [1.229, 2.513, 6.25], [-6.281, 2.526, 6.276], [-1.277, 2.515, 6.281], [-3.777, 2.523, 6.276], [-2.528, 5.027, 6.972], [-0.0, 5.034, 7.019], [-5.034, 5.042, 7.03], [-10.008, 2.514, 7.103], [-7.625, 5.045, 7.122], [-7.511, 2.518, 7.204], [-5.029, 2.53, 7.2], [-0.038, 2.513, 7.202], [-2.532, 2.513, 7.21], [-2.518, 6.184, 7.94], [-7.555, 6.301, 7.987], [-2.524, 3.866, 8.006], [-0.027, 3.854, 8.012], [-5.016, 6.229, 8.016], [-2.52, 1.153, 8.039], [-5.034, 3.896, 8.055], [0.02, 1.187, 8.117], [-7.566, 3.823, 8.132], [-1.285, 4.267, 8.736], [-1.284, 5.785, 8.757], [-3.742, 5.868, 8.774], [1.243, 4.196, 8.785], [-6.293, 5.936, 8.804], [-3.75, 4.255, 8.834], [-6.28, 4.292, 8.846], [-1.272, 0.766, 8.857], [-8.807, 3.704, 9.012], [1.321, 2.819, 10.494], [-4.972, 1.433, 10.57], [-6.474, 7.092, 10.619], [-3.199, 3.591, 10.906], [-1.61, 1.403, 10.97], [-5.619, 4.623, 11.011], [-0.903, 4.281, 12.401], [-7.268, 2.86, 12.573], [0.433, 1.786, 12.734], [-3.191, 5.686, 13.003], [-7.651, 6.614, 13.166], [-3.904, 2.838, 13.354], [-5.366, 5.385, 14.624], [-1.564, 1.618, 14.655], [0.308, 3.819, 14.951], [-6.017, 2.58, 15.052], [-8.428, 3.946, 15.312], [-2.048, 5.199, 15.398], [-7.686, 6.979, 16.742], [-3.828, 3.16, 16.675], [-2.504, 0.789, 17.19], [-6.335, 4.582, 17.026], [-0.617, 3.04, 17.458], [-4.38, 6.797, 17.461]]}, "structure_relaxed_in_r2scan": {"lattice_angstrom": [[2.518, 5.035, 0.0], [-10.071, 2.518, 0.0], [3.218, -1.645, 31.188]], "species": ["Sn", "Sn", "Rh", "Sn", "Rh", "Sn", "Sn", "Sn", "Rh", "Sn", "Rh", "Sn", "Rh", "C", "C", "C", "C", "C", "C", "C", "C", "C", "C", "C", "C", "C", "C", "C", "C", "C", "C", "C", "C", "C", "C", "C", "C", "C", "C", "C", "C", "C", "C", "C", "C", "C", "C", "C", "C", "C", "C", "C", "C", "C", "C", "C", "C", "C", "C", "C", "C", "C", "C", "C", "C", "C", "C", "C", "C", "C", "C", "C", "C", "C", "C", "C", "C", "C", "C", "C", "C", "C", "C", "C", "C", "C", "C", "C", "C", "C", "C", "C", "C", "C", "C", "C", "C", "C", "C", "C", "C", "C", "C", "C", "C", "C", "C", "C", "C", "C", "C", "C", "C", "C", "C", "C", "C", "C", "C", "C", "C", "C", "C", "C", "C", "C", "C", "C", "C", "C", "C", "C", "C", "C", "C", "C", "C", "C", "C", "C", "C", "C", "C", "C", "C", "C", "C", "C", "C", "C", "C", "C", "C", "C", "C", "C", "C", "C", "C", "C", "C", "C", "C", "C", "C", "C", "C", "C", "C", "C", "C", "C", "C", "C", "C", "C", "C", "C", "C", "C", "C", "C", "C", "C", "C", "C", "C", "C", "C", "C", "C", "C", "C", "Sn", "Sn", "Rh", "Rh", "Sn", "Sn", "Sn", "Sn", "Rh", "Rh", "Sn", "Sn", "Sn", "Sn", "Rh", "Rh", "Sn", "Sn", "Sn", "Sn", "Rh", "Rh", "Sn", "Sn"], "cartesian_positions_angstrom": [[-1.562, 3.227, -12.589], [-7.812, 2.165, -12.298], [0.39, 5.555, -12.043], [-8.205, 5.667, -11.91], [-5.847, 4.437, -11.96], [-4.573, 1.9, -11.61], [-0.18, 1.227, -10.239], [-3.896, 4.954, -10.125], [-2.625, 2.451, -9.827], [-1.023, 4.584, -9.89], [-6.166, 6.676, -9.724], [-6.628, 3.457, -9.615], [1.235, 3.6, -9.512], [-6.328, 5.102, -8.077], [-3.789, 5.526, -7.964], [-3.723, 2.058, -7.941], [-1.291, 1.989, -7.964], [-8.795, 2.848, -7.955], [-8.819, 4.698, -7.95], [-1.249, 5.512, -7.91], [-6.281, 2.112, -7.905], [-1.254, 0.343, -7.904], [-5.069, 5.111, -7.202], [-7.546, 5.021, -7.168], [-2.526, 5.122, -7.158], [-0.011, 2.424, -7.158], [-5.01, 2.447, -7.152], [-2.51, 2.39, -7.106], [0.01, 0.07, -7.108], [0.001, 5.105, -7.1], [-7.552, 2.524, -7.1], [-2.518, 3.764, -6.33], [-0.018, 3.766, -6.312], [-5.015, 3.776, -6.324], [-7.571, 6.308, -6.278], [-7.49, 3.779, -6.215], [-5.1, 6.312, -6.208], [-5.035, 1.257, -6.155], [0.012, 1.258, -6.152], [-2.508, 1.243, -6.109], [-3.774, 3.776, -5.4], [-1.267, 3.772, -5.395], [1.251, 3.776, -5.38], [-6.26, 3.781, -5.355], [-6.323, 6.296, -5.342], [-3.797, 6.299, -5.325], [-8.787, 3.785, -5.321], [-3.779, 1.252, -5.288], [-1.248, 1.254, -5.283], [-3.779, 5.03, -4.463], [-6.292, 5.038, -4.454], [-8.807, 5.043, -4.454], [-6.291, 2.521, -4.447], [-3.778, 2.524, -4.45], [-1.264, 5.022, -4.446], [-1.258, 2.525, -4.447], [-8.812, 2.518, -4.444], [1.256, 5.026, -4.441], [-7.553, 2.518, -3.561], [-7.553, 5.036, -3.561], [-5.036, 2.518, -3.561], [-5.036, 5.036, -3.561], [-2.518, 2.518, -3.561], [-2.518, 5.036, -3.561], [0.0, 0.0, -3.561], [0.0, 2.518, -3.561], [0.0, 5.036, -3.561], [-7.553, 3.777, -2.67], [-7.553, 6.294, -2.67], [-5.036, 3.777, -2.67], [-5.036, 6.294, -2.67], [-2.518, 3.777, -2.67], [-5.036, 1.259, -2.67], [0.0, 1.259, -2.67], [0.0, 3.777, -2.67], [-2.518, 1.259, -2.67], [-3.777, 6.294, -1.78], [-6.294, 3.777, -1.78], [-3.777, 1.259, -1.78], [-3.777, 3.777, -1.78], [-1.259, 1.259, -1.78], [-1.259, 3.777, -1.78], [-6.294, 6.294, -1.78], [-8.812, 3.777, -1.78], [1.259, 3.777, -1.78], [-6.294, 2.518, -0.89], [-6.294, 5.036, -0.89], [-3.777, 2.518, -0.89], [-3.777, 5.036, -0.89], [-1.259, 2.518, -0.89], [-1.259, 5.036, -0.89], [-8.812, 2.518, -0.89], [1.259, 2.518, -0.89], [1.259, 5.036, -0.89], [-2.518, 5.036, 0.0], [-5.036, 2.518, 0.0], [0.0, 5.036, 0.0], [-2.518, 2.518, 0.0], [0.0, 0.0, 0.0], [0.0, 2.518, 0.0], [-5.036, 5.036, 0.0], [-7.553, 2.518, 0.0], [-7.553, 5.036, 0.0], [-2.518, 6.294, 0.89], [-5.036, 3.777, 0.89], [-2.518, 1.259, 0.89], [-2.518, 3.777, 0.89], [0.0, 1.259, 0.89], [0.0, 3.777, 0.89], [-5.036, 6.294, 0.89], [-7.553, 3.777, 0.89], [-7.553, 6.294, 0.89], [-1.259, 3.777, 1.78], [-3.777, 1.259, 1.78], [1.259, 3.777, 1.78], [-1.259, 1.259, 1.78], [-6.294, 6.294, 1.78], [-8.812, 3.777, 1.78], [-3.777, 3.777, 1.78], [-3.777, 6.294, 1.78], [-6.294, 3.777, 1.78], [-1.259, 5.036, 2.67], [-3.777, 2.518, 2.67], [1.259, 5.036, 2.67], [-1.259, 2.518, 2.67], [-8.812, 2.518, 2.67], [1.259, 2.518, 2.67], [-3.777, 5.036, 2.67], [-6.294, 2.518, 2.67], [-6.294, 5.036, 2.67], [0.0, 2.518, 3.561], [0.0, 5.036, 3.561], [-7.553, 5.036, 3.561], [0.0, 0.0, 3.561], [-5.036, 5.036, 3.561], [-7.553, 2.518, 3.561], [-2.518, 2.518, 3.561], [-2.518, 5.036, 3.561], [-5.036, 2.518, 3.561], [-5.036, 1.272, 4.443], [-2.515, 3.762, 4.447], [0.002, 3.766, 4.45], [-5.035, 6.303, 4.447], [-7.55, 6.295, 4.454], [-5.04, 3.767, 4.452], [-2.515, 1.27, 4.454], [-0.0, 1.26, 4.462], [-7.556, 3.776, 4.462], [-3.777, 6.311, 5.327], [-3.779, 3.764, 5.326], [-1.254, 3.761, 5.334], [-3.776, 1.273, 5.332], [1.259, 3.77, 5.344], [-6.289, 6.3, 5.342], [-1.256, 1.266, 5.359], [-8.816, 3.774, 5.36], [-6.3, 3.771, 5.355], [-3.788, 5.036, 6.153], [-1.254, 5.033, 6.163], [1.281, 5.032, 6.219], [-6.314, 5.038, 6.22], [-8.775, 2.52, 6.255], [1.224, 2.511, 6.26], [-6.276, 2.523, 6.279], [-1.269, 2.513, 6.293], [-3.772, 2.522, 6.278], [-2.524, 5.032, 6.964], [-0.005, 5.031, 7.044], [-5.033, 5.049, 7.036], [-10.008, 2.506, 7.114], [-7.619, 5.036, 7.122], [-7.51, 2.514, 7.198], [-5.021, 2.527, 7.202], [-0.029, 2.515, 7.221], [-2.527, 2.518, 7.215], [-2.512, 6.193, 7.937], [-7.55, 6.295, 7.993], [-2.529, 3.882, 7.966], [-0.034, 3.843, 8.045], [-5.012, 6.24, 8.022], [-2.524, 1.165, 8.052], [-5.027, 3.886, 8.048], [0.022, 1.188, 8.114], [-7.556, 3.809, 8.122], [-1.326, 4.239, 8.819], [-1.291, 5.803, 8.78], [-3.735, 5.874, 8.776], [1.244, 4.187, 8.813], [-6.288, 5.947, 8.811], [-3.739, 4.257, 8.803], [-6.269, 4.272, 8.858], [-1.271, 0.772, 8.873], [-8.797, 3.704, 9.007], [1.324, 2.805, 10.531], [-4.941, 1.519, 10.562], [-6.531, 7.066, 10.606], [-2.987, 3.741, 10.717], [-1.564, 1.362, 11.016], [-5.587, 4.598, 11.001], [-0.79, 4.297, 12.382], [-7.255, 2.816, 12.524], [0.461, 1.717, 12.784], [-3.157, 5.584, 12.956], [-7.625, 6.562, 13.167], [-3.861, 2.827, 13.284], [-5.362, 5.337, 14.568], [-1.583, 1.568, 14.618], [0.299, 3.818, 14.867], [-6.035, 2.498, 14.974], [-8.414, 3.876, 15.303], [-2.058, 5.135, 15.385], [-7.647, 6.912, 16.682], [-3.812, 3.079, 16.601], [-2.485, 0.66, 17.161], [-6.239, 4.496, 16.978], [-0.605, 2.951, 17.393], [-4.345, 6.658, 17.396]]}}, {"contact_face": "(211)", "contact_strains_percent": [6.6, 3.4], "area_angstrom2": 50.7, "formula": "C176Rh12Sn23", "electron_barrier_eV": 4.44, "hole_barrier_eV": 0.85, "interface_energy_J_per_m2": 4.3, "rough_electron_barriers_at_the_semiconductors_upper_and_lower_faces_from_the_field_in_its_middle_eV": [4.5, 4.39], "k_mesh": [6, 4, 1], "largest_force_eV_per_angstrom": 0.24, "relaxation_settled": true, "thickest_mixed_layer_angstrom": 0.0, "contact_atoms": 35, "contact_atoms_over_3.6_angstrom_from_the_semiconductors": 24, "structure_from_the_learned_potential": {"lattice_angstrom": [[-2.518, 5.035, 0.0], [-7.553, -5.035, 0.0], [-2.248, -1.969, 34.657]], "species": ["Sn", "Sn", "Sn", "Rh", "Sn", "Rh", "Sn", "Sn", "Rh", "Sn", "C", "C", "C", "C", "C", "C", "C", "C", "C", "C", "C", "C", "C", "C", "C", "C", "C", "C", "C", "C", "C", "C", "C", "C", "C", "C", "C", "C", "C", "C", "C", "C", "C", "C", "C", "C", "C", "C", "C", "C", "C", "C", "C", "C", "C", "C", "C", "C", "C", "C", "C", "C", "C", "C", "C", "C", "C", "C", "C", "C", "C", "C", "C", "C", "C", "C", "C", "C", "C", "C", "C", "C", "C", "C", "C", "C", "C", "C", "C", "C", "C", "C", "C", "C", "C", "C", "C", "C", "C", "C", "C", "C", "C", "C", "C", "C", "C", "C", "C", "C", "C", "C", "C", "C", "C", "C", "C", "C", "C", "C", "C", "C", "C", "C", "C", "C", "C", "C", "C", "C", "C", "C", "C", "C", "C", "C", "C", "C", "C", "C", "C", "C", "C", "C", "C", "C", "C", "C", "C", "C", "C", "C", "C", "C", "C", "C", "C", "C", "C", "C", "C", "C", "C", "C", "C", "C", "C", "C", "C", "C", "C", "C", "C", "C", "C", "C", "C", "C", "C", "C", "C", "C", "C", "C", "C", "C", "Sn", "Sn", "Rh", "Sn", "Rh", "Rh", "Sn", "Sn", "Sn", "Sn", "Rh", "Rh", "Sn", "Sn", "Sn", "Sn", "Rh", "Rh", "Sn", "Sn", "Sn", "Sn", "Rh", "Rh", "Sn"], "cartesian_positions_angstrom": [[-3.631, 3.547, -14.299], [-8.033, -1.527, -14.294], [-7.129, 1.928, -14.014], [-2.117, 1.038, -13.507], [-7.366, -3.911, -11.988], [-4.939, 1.122, -12.0], [-3.03, -1.116, -11.844], [-6.706, -0.862, -11.777], [-4.974, -2.892, -11.461], [-2.71, 2.352, -11.323], [-5.022, 0.769, -9.786], [-7.56, -4.291, -9.739], [-7.537, -0.753, -9.723], [-2.527, -0.731, -9.722], [-7.553, 0.858, -9.698], [-2.515, 4.174, -9.705], [-5.03, -0.838, -9.663], [-2.518, 0.866, -9.651], [-8.795, -1.172, -8.932], [-6.277, 1.186, -8.934], [-3.786, 3.873, -8.917], [-6.304, -3.881, -8.921], [-3.77, -1.154, -8.904], [-6.296, -1.156, -8.895], [-1.245, 1.158, -8.901], [-3.792, 1.162, -8.89], [-8.79, -2.521, -8.1], [-6.276, 2.53, -8.107], [-6.312, -2.518, -8.1], [-3.794, 2.518, -8.091], [-8.813, -0.005, -7.92], [-6.283, 0.024, -7.908], [-1.249, -0.001, -7.902], [-3.786, 0.006, -7.894], [-5.031, -2.517, -7.185], [-2.513, 2.52, -7.177], [-7.553, -2.517, -7.166], [-5.038, 2.519, -7.163], [-7.555, 0.01, -7.071], [-10.062, -0.004, -7.063], [-5.034, 0.009, -7.051], [-2.517, 0.002, -7.057], [-7.553, 1.28, -6.225], [-2.513, 1.277, -6.219], [-7.549, -1.267, -6.224], [-5.036, -1.271, -6.224], [-7.551, -3.761, -6.224], [-2.523, -1.273, -6.219], [-2.516, 3.761, -6.224], [-5.036, 1.279, -6.21], [-1.251, 1.275, -5.335], [-6.296, -3.758, -5.339], [-6.291, -1.272, -5.336], [-3.777, 3.759, -5.334], [-8.811, -1.273, -5.332], [-3.779, -1.271, -5.33], [-3.775, 1.276, -5.332], [-6.296, 1.276, -5.332], [-1.262, 0.001, -4.458], [-6.292, -0.0, -4.456], [-8.808, 0.007, -4.456], [-3.78, 0.003, -4.454], [-8.811, -2.52, -4.442], [-6.295, -2.514, -4.445], [-3.777, -2.517, -4.443], [-3.775, 2.518, -4.442], [-2.518, 0.0, -3.561], [-2.518, 2.518, -3.561], [-10.071, 0.0, -3.561], [-7.553, -2.518, -3.561], [-7.553, 0.0, -3.561], [-5.036, -2.518, -3.561], [-5.036, 0.0, -3.561], [-5.036, 2.518, -3.561], [-2.518, 1.259, -2.67], [-2.518, 3.777, -2.67], [-7.553, -3.777, -2.67], [-7.553, -1.259, -2.67], [-7.553, 1.259, -2.67], [-5.036, -1.259, -2.67], [-5.036, 1.259, -2.67], [-2.518, -1.259, -2.67], [-3.777, 3.777, -1.78], [-1.259, 1.259, -1.78], [-8.812, -1.259, -1.78], [-6.294, -3.777, -1.78], [-6.294, -1.259, -1.78], [-6.294, 1.259, -1.78], [-3.777, -1.259, -1.78], [-3.777, 1.259, -1.78], [-1.259, 0.0, -0.89], [-1.259, 2.518, -0.89], [-8.812, 0.0, -0.89], [-6.294, -2.518, -0.89], [-6.294, 0.0, -0.89], [-6.294, 2.518, -0.89], [-3.777, 0.0, -0.89], [-3.777, 2.518, -0.89], [-2.518, 2.518, 0.0], [-10.071, 0.0, 0.0], [-7.553, -2.518, 0.0], [-7.553, 0.0, 0.0], [-5.036, -2.518, 0.0], [-5.036, 0.0, 0.0], [-5.036, 2.518, 0.0], [-2.518, 0.0, 0.0], [-2.518, 3.777, 0.89], [-7.553, -3.777, 0.89], [-7.553, -1.259, 0.89], [-7.553, 1.259, 0.89], [-5.036, -1.259, 0.89], [-5.036, 1.259, 0.89], [-2.518, -1.259, 0.89], [-2.518, 1.259, 0.89], [-1.259, 1.259, 1.78], [-8.812, -1.259, 1.78], [-6.294, -3.777, 1.78], [-6.294, -1.259, 1.78], [-6.294, 1.259, 1.78], [-3.777, -1.259, 1.78], [-3.777, 1.259, 1.78], [-3.777, 3.777, 1.78], [-8.812, -2.518, 2.67], [-8.812, 0.0, 2.67], [-6.294, -2.518, 2.67], [-6.294, 0.0, 2.67], [-6.294, 2.518, 2.67], [-3.777, 0.0, 2.67], [-3.777, 2.518, 2.67], [-1.259, 0.0, 2.67], [-10.071, 0.0, 3.561], [-7.553, -2.518, 3.561], [-7.553, 0.0, 3.561], [-5.036, -2.518, 3.561], [-5.036, 0.0, 3.561], [-5.036, 2.518, 3.561], [-2.518, 0.0, 3.561], [-2.518, 2.518, 3.561], [-2.524, -1.273, 4.447], [-7.56, 1.272, 4.452], [-5.044, -1.272, 4.449], [-5.039, 1.275, 4.443], [-2.52, 1.277, 4.445], [-7.555, -3.768, 4.45], [-2.517, 3.762, 4.45], [-7.557, -1.275, 4.451], [-3.781, 3.754, 5.333], [-6.298, -3.764, 5.346], [-3.785, -1.27, 5.33], [-6.3, 1.27, 5.328], [-6.301, -1.273, 5.338], [-3.782, 1.279, 5.327], [-1.261, 1.27, 5.337], [-8.81, -1.265, 5.343], [-6.305, 0.006, 6.164], [-3.781, 0.013, 6.161], [-1.264, -0.007, 6.17], [-8.817, 0.001, 6.189], [-3.781, -2.52, 6.275], [-1.261, 2.515, 6.284], [-3.776, 2.513, 6.284], [-6.299, -2.523, 6.298], [-5.046, 0.021, 6.989], [-2.525, 0.003, 7.016], [-7.548, 0.006, 7.028], [-2.531, 5.014, 7.024], [-5.054, 2.526, 7.202], [-2.516, 2.511, 7.21], [-7.556, -2.532, 7.23], [-5.026, -2.511, 7.215], [-5.033, -1.124, 7.963], [-2.532, 3.842, 8.02], [-5.048, 1.177, 7.997], [-2.516, 1.164, 8.013], [-2.545, -1.154, 8.025], [-7.542, -1.186, 8.025], [-7.564, -3.9, 8.046], [-7.542, 1.165, 8.068], [-8.813, -0.797, 8.776], [-3.78, 0.864, 8.778], [-6.273, -0.818, 8.783], [-8.811, 0.712, 8.799], [-1.283, -0.851, 8.823], [-3.809, -0.739, 8.816], [-1.272, 0.791, 8.857], [-6.273, 0.785, 8.872], [-4.057, 2.534, 10.389], [-5.143, -1.562, 10.568], [-8.833, -0.302, 10.796], [-8.494, -3.128, 10.854], [-6.236, 1.2, 11.096], [-6.3, -3.134, 12.445], [-3.842, 0.567, 12.668], [-7.201, -0.635, 12.854], [-2.956, 4.094, 12.829], [-3.81, -2.409, 13.434], [-1.424, 1.499, 13.566], [-3.932, 2.292, 14.8], [-6.561, -3.543, 15.033], [-2.334, -0.126, 15.506], [-5.693, -0.045, 15.447], [-9.048, -1.62, 15.732], [-3.989, -2.33, 16.14], [-6.659, -1.985, 17.27], [-4.123, 2.276, 17.532], [-7.546, 0.734, 17.929], [-0.815, 0.75, 17.927], [-4.212, -0.787, 18.376], [-9.24, -1.594, 18.485], [-1.769, -1.203, 19.832], [-6.826, -1.925, 20.046]]}, "structure_relaxed_in_r2scan": {"lattice_angstrom": [[-2.518, 5.035, 0.0], [-7.553, -5.035, 0.0], [-2.129, -1.683, 34.577]], "species": ["Sn", "Sn", "Sn", "Rh", "Sn", "Rh", "Sn", "Sn", "Rh", "Sn", "C", "C", "C", "C", "C", "C", "C", "C", "C", "C", "C", "C", "C", "C", "C", "C", "C", "C", "C", "C", "C", "C", "C", "C", "C", "C", "C", "C", "C", "C", "C", "C", "C", "C", "C", "C", "C", "C", "C", "C", "C", "C", "C", "C", "C", "C", "C", "C", "C", "C", "C", "C", "C", "C", "C", "C", "C", "C", "C", "C", "C", "C", "C", "C", "C", "C", "C", "C", "C", "C", "C", "C", "C", "C", "C", "C", "C", "C", "C", "C", "C", "C", "C", "C", "C", "C", "C", "C", "C", "C", "C", "C", "C", "C", "C", "C", "C", "C", "C", "C", "C", "C", "C", "C", "C", "C", "C", "C", "C", "C", "C", "C", "C", "C", "C", "C", "C", "C", "C", "C", "C", "C", "C", "C", "C", "C", "C", "C", "C", "C", "C", "C", "C", "C", "C", "C", "C", "C", "C", "C", "C", "C", "C", "C", "C", "C", "C", "C", "C", "C", "C", "C", "C", "C", "C", "C", "C", "C", "C", "C", "C", "C", "C", "C", "C", "C", "C", "C", "C", "C", "C", "C", "C", "C", "C", "C", "Sn", "Sn", "Rh", "Sn", "Rh", "Rh", "Sn", "Sn", "Sn", "Sn", "Rh", "Rh", "Sn", "Sn", "Sn", "Sn", "Rh", "Rh", "Sn", "Sn", "Sn", "Sn", "Rh", "Rh", "Sn"], "cartesian_positions_angstrom": [[-3.713, 3.366, -14.273], [-8.068, -1.7, -14.255], [-7.19, 1.766, -14.054], [-2.245, 0.924, -13.5], [-7.411, -3.941, -11.999], [-4.896, 1.025, -11.99], [-2.986, -1.252, -11.814], [-6.745, -0.914, -11.804], [-4.954, -3.02, -11.499], [-2.671, 2.33, -11.298], [-5.021, 0.769, -9.768], [-7.57, -4.28, -9.75], [-7.538, -0.765, -9.722], [-2.524, -0.743, -9.722], [-7.559, 0.852, -9.708], [-2.522, 4.153, -9.715], [-5.033, -0.815, -9.659], [-2.514, 0.863, -9.652], [-8.8, -1.189, -8.939], [-6.287, 1.183, -8.936], [-3.787, 3.86, -8.92], [-6.308, -3.872, -8.942], [-3.772, -1.16, -8.915], [-6.296, -1.166, -8.908], [-1.248, 1.157, -8.898], [-3.785, 1.168, -8.89], [-8.792, -2.526, -8.103], [-6.284, 2.525, -8.115], [-6.306, -2.522, -8.117], [-3.797, 2.519, -8.1], [-8.814, -0.006, -7.933], [-6.29, 0.015, -7.917], [-1.25, -0.008, -7.913], [-3.784, 0.004, -7.902], [-5.038, -2.521, -7.191], [-2.519, 2.52, -7.184], [-7.547, -2.515, -7.175], [-5.039, 2.519, -7.173], [-7.554, 0.001, -7.077], [-10.066, -0.01, -7.07], [-5.038, 0.002, -7.062], [-2.515, 0.0, -7.063], [-7.554, 1.273, -6.237], [-2.516, 1.277, -6.233], [-7.551, -1.271, -6.23], [-5.035, -1.276, -6.233], [-7.549, -3.765, -6.232], [-2.523, -1.273, -6.23], [-2.517, 3.758, -6.228], [-5.038, 1.274, -6.225], [-1.258, 1.274, -5.342], [-6.292, -3.761, -5.342], [-6.291, -1.276, -5.344], [-3.782, 3.759, -5.341], [-8.811, -1.275, -5.342], [-3.778, -1.275, -5.339], [-3.775, 1.277, -5.341], [-6.296, 1.274, -5.34], [-1.258, -0.001, -4.458], [-6.295, -0.002, -4.458], [-8.811, -0.001, -4.458], [-3.778, 0.001, -4.458], [-8.81, -2.518, -4.445], [-6.295, -2.517, -4.445], [-3.778, -2.519, -4.444], [-3.776, 2.517, -4.444], [-2.518, 0.0, -3.561], [-2.518, 2.518, -3.561], [-10.071, 0.0, -3.561], [-7.553, -2.518, -3.561], [-7.553, 0.0, -3.561], [-5.036, -2.518, -3.561], [-5.036, 0.0, -3.561], [-5.036, 2.518, -3.561], [-2.518, 1.259, -2.67], [-2.518, 3.777, -2.67], [-7.553, -3.777, -2.67], [-7.553, -1.259, -2.67], [-7.553, 1.259, -2.67], [-5.036, -1.259, -2.67], [-5.036, 1.259, -2.67], [-2.518, -1.259, -2.67], [-3.777, 3.777, -1.78], [-1.259, 1.259, -1.78], [-8.812, -1.259, -1.78], [-6.294, -3.777, -1.78], [-6.294, -1.259, -1.78], [-6.294, 1.259, -1.78], [-3.777, -1.259, -1.78], [-3.777, 1.259, -1.78], [-1.259, 0.0, -0.89], [-1.259, 2.518, -0.89], [-8.812, 0.0, -0.89], [-6.294, -2.518, -0.89], [-6.294, 0.0, -0.89], [-6.294, 2.518, -0.89], [-3.777, 0.0, -0.89], [-3.777, 2.518, -0.89], [-2.518, 2.518, 0.0], [-10.071, 0.0, 0.0], [-7.553, -2.518, 0.0], [-7.553, 0.0, 0.0], [-5.036, -2.518, 0.0], [-5.036, 0.0, 0.0], [-5.036, 2.518, 0.0], [-2.518, 0.0, 0.0], [-2.518, 3.777, 0.89], [-7.553, -3.777, 0.89], [-7.553, -1.259, 0.89], [-7.553, 1.259, 0.89], [-5.036, -1.259, 0.89], [-5.036, 1.259, 0.89], [-2.518, -1.259, 0.89], [-2.518, 1.259, 0.89], [-1.259, 1.259, 1.78], [-8.812, -1.259, 1.78], [-6.294, -3.777, 1.78], [-6.294, -1.259, 1.78], [-6.294, 1.259, 1.78], [-3.777, -1.259, 1.78], [-3.777, 1.259, 1.78], [-3.777, 3.777, 1.78], [-8.812, -2.518, 2.67], [-8.812, 0.0, 2.67], [-6.294, -2.518, 2.67], [-6.294, 0.0, 2.67], [-6.294, 2.518, 2.67], [-3.777, 0.0, 2.67], [-3.777, 2.518, 2.67], [-1.259, 0.0, 2.67], [-10.071, 0.0, 3.561], [-7.553, -2.518, 3.561], [-7.553, 0.0, 3.561], [-5.036, -2.518, 3.561], [-5.036, 0.0, 3.561], [-5.036, 2.518, 3.561], [-2.518, 0.0, 3.561], [-2.518, 2.518, 3.561], [-2.52, -1.274, 4.451], [-7.552, 1.273, 4.452], [-5.034, -1.273, 4.452], [-5.035, 1.274, 4.447], [-2.514, 1.276, 4.45], [-7.551, -3.765, 4.454], [-2.517, 3.762, 4.454], [-7.552, -1.274, 4.452], [-3.778, 3.761, 5.339], [-6.29, -3.764, 5.35], [-3.779, -1.266, 5.343], [-6.296, 1.275, 5.336], [-6.295, -1.275, 5.342], [-3.776, 1.285, 5.333], [-1.255, 1.266, 5.343], [-8.805, -1.269, 5.346], [-6.293, 0.006, 6.172], [-3.772, 0.02, 6.165], [-1.26, -0.008, 6.178], [-8.806, -0.0, 6.196], [-3.777, -2.519, 6.285], [-1.255, 2.513, 6.286], [-3.776, 2.521, 6.288], [-6.289, -2.524, 6.305], [-5.033, 0.026, 7.0], [-2.519, 0.009, 7.024], [-7.535, -0.001, 7.046], [-2.527, 5.022, 7.033], [-5.051, 2.523, 7.211], [-2.508, 2.51, 7.207], [-7.55, -2.537, 7.232], [-5.024, -2.514, 7.228], [-5.028, -1.128, 7.972], [-2.529, 3.839, 8.021], [-5.035, 1.184, 8.019], [-2.502, 1.174, 8.022], [-2.537, -1.157, 8.021], [-7.532, -1.198, 8.046], [-7.56, -3.896, 8.058], [-7.539, 1.163, 8.094], [-8.812, -0.801, 8.786], [-3.76, 0.873, 8.795], [-6.261, -0.821, 8.807], [-8.816, 0.69, 8.814], [-1.283, -0.871, 8.824], [-3.798, -0.742, 8.827], [-1.263, 0.788, 8.868], [-6.266, 0.798, 8.89], [-3.966, 2.546, 10.385], [-5.09, -1.54, 10.571], [-8.87, -0.432, 10.843], [-8.411, -3.173, 10.838], [-6.2, 1.187, 11.078], [-6.244, -3.16, 12.425], [-3.854, 0.582, 12.717], [-7.169, -0.656, 12.868], [-2.954, 4.147, 12.875], [-3.799, -2.349, 13.449], [-1.414, 1.537, 13.522], [-3.825, 2.406, 14.816], [-6.467, -3.488, 15.025], [-2.313, -0.074, 15.521], [-5.65, -0.011, 15.372], [-8.958, -1.511, 15.702], [-3.92, -2.348, 16.17], [-6.58, -1.877, 17.246], [-4.076, 2.283, 17.518], [-7.487, 0.757, 17.931], [-0.787, 0.828, 17.85], [-4.167, -0.668, 18.318], [-9.244, -1.571, 18.408], [-1.745, -1.08, 19.808], [-6.752, -1.868, 20.0]]}}], "notes_on_the_results": {"notes": ["the relaxation of cell 2 stopped before it had settled, so those values aren't a fully relaxed interface's", "the chemical potentials given are in the middle of the range that the two crystals allow; the search could add or remove atoms at those, as if from a reservoir, and the interface energy includes what that gained; had the two crystals been their only source, with pure elements left over, the same cells would give about 4.4 J/m², or less if those elements reacted in turn"]}, "run_times": ["structure search with the learned potential PET-MAD, 4 runs (198 to 240 atoms): 1,005 to 1,214 s each on 16 vCPUs (AMD EPYC, Intel Xeon).", "r²SCAN relaxation in our DFT code, 4 runs (198 to 240 atoms): 262 to 977 s each on 16 vCPUs (AMD EPYC, Intel Xeon).", "r²SCAN single point in our DFT code (198 atoms): 752 s on 16 vCPUs (AMD EPYC).", "r²SCAN single point in our DFT code, 3 runs (211 to 240 atoms): 183 to 469 s each on 16 vCPUs (AMD EPYC, Intel Xeon)."]}